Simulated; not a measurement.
{"formula": "Y3Rh8Bi", "space_group": "R3m", "property": "plasma frequency and Fermi velocity", "method": {"name": "r²SCAN", "program": "The DFT code and BoltzTraP2 26.3.1", "known_error": "In our tests on 28 metals, its plasma frequencies missed the measured ones by 13% in the median and were mostly too high, most of all in the magnets Fe and FeSn, at 1.7 and 2.6 times the measured."}, "notes": ["BoltzTraP2 interpolated the bands from 290 irreducible k-points. The sums over the Fermi surface are at 300 K, without spin–orbit coupling. The plasma frequency is Drude's, unscreened. All electrons are taken to have one mean free path λ, which isn't calculated. Correlations that make electrons heavier are left out."], "structure": {"cell": {"a": 5.308, "c": 25.952}, "sites": [["Y", "3a", 0, 0, 0], ["Y", "3a", 0, 0, 0.1272], ["Y", "3a", 0, 0, 0.5068], ["Rh", "3a", 0, 0, 0.3149], ["Rh", "3a", 0, 0, 0.8151], ["Rh", "9b", 0.1666, 0.8334, 0.3991], ["Rh", "9b", 0.1676, 0.8324, 0.8979], ["Bi", "3a", 0, 0, 0.6307]], "relaxed_in": "r²SCAN", "starting_structure": "a calculated one from the Alexandria database"}, "values": {"plasma_frequency_eV": 3.13, "rms_fermi_velocity_1e5_m_per_s": 3.76, "resistivity_times_mean_free_path_1e-16_ohm_m2": 19.5, "lowest_plasma_frequency_eV": 3.08, "highest_plasma_frequency_eV": 3.15, "resistivity_times_mean_free_path_along_best_axis_1e-16_ohm_m2": 18.9, "resistivity_times_mean_free_path_along_worst_axis_1e-16_ohm_m2": 21.0}, "ground_state": {"method": "r²SCAN", "program": "dft", "energy_above_hull_meV_per_atom": 29, "magnetic_order": "none"}, "notes_on_the_results": {"notes": ["The plasma frequency is 3.15 eV in the ab plane and 3.08 along c, with a root mean square of 3.13. On their own k-mesh, these sums have 0.47 states per eV and atom at the Fermi level.", "The resistivity times λ is 18.9 × 10⁻¹⁶ Ω m² in the ab plane and 21.0 along c, with a harmonic mean of 19.5."]}, "run_times": {"this_property": ["r²SCAN single point with band energies (12 atoms, 256 k-points, bands at 48 k-points): 33 s on 4 vCPUs (AMD EPYC).", "r²SCAN single point with band energies, 4 runs (12 atoms, 256 k-points): from 17 s (bands at 132 k-points) to 36 s (bands at 290 k-points) on 16 vCPUs (AMD EPYC), summing to 2.0 min.", "BoltzTraP2, band interpolation and Boltzmann transport, 3 runs (12 atoms, 8 bands): from 3 s (48 irreducible k-points) to 3 s (290 irreducible k-points) on 4 vCPUs (AMD EPYC), summing to 9 s.", "Together these used 35 vCPU-minutes."]}}